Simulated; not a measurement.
{"material": "P4/mbm Nb₃B₂(110) on Pm-3m ScRh₃(110)", "family": "joints between two conductors", "design": {"substrate": "ScRh3", "film": "Nb3B2", "fit": 1}, "method": "One abrupt interface between two stoichiometric slabs in vacuum, at 0 K, with the film strained to the substrate. Indices are on the axes of each space group's standard setting. Each crystal was relaxed beforehand in r²SCAN+rVV10 in VASP. The learned potential PET-MAD ranked its faces and endings, and with D3 chose the arrangement, and but for magnetic metals and some other magnets set the film's thinning and inner displacements and each slab's far face, which DFT holds as they are. r²SCAN+rVV10 in our DFT code (PAW, 480 eV, dipole correction) relaxed up to 6 Å on each side of the interface, and the same atoms of each slab alone, for up to three pairs of endings. The values are those of the pair with the highest work of separation less the cost of its two cuts, which is the potential's less what the bare slabs gain in DFT.", "check_against_measurements": {"summary": "The works were compared with published values for 30 pairs. The 6 pairs of solid elements, whose values rest on estimated surface energies, were 0.27 J/m² off (root mean square), but the 24 of a metal on a carbide, nitride or boride, mostly measured as liquid drops and then raised by 28% (the median by which the solid metals' calculated surface energies exceed their liquids' measured surface tensions), were 1.3 J/m² too high on average, and their differences hardly beat predicting none (1.15 against 1.26 J/m²). The work functions of 41 faces, nearly all of elements, were 0.31 eV off, and 0.11 eV too low on average. Works between other compounds, and the distance, are unchecked. About a fifth of the library was added after this comparison: most of its magnets, ordered alloys and semimetals, every crystal of over 24 atoms, and those with Pr, Nd or a noble gas.", "properties": {"work of separation": {"bar": "missed, with an error in a change of 1.18 J/m², against a bar of 0.45 and 1.44 for predicting no change", "least_change_taken_as_resolved": "1.45 J/m²"}, "contact potential": {"bar": "missed, with an error in a change of 0.41 eV, against a bar of 0.30 and 0.82 for predicting no change", "least_change_taken_as_resolved": "0.45 eV"}}}, "warnings": ["Nothing tests how far the two crystals would react in time, or whether this interface could be grown. Other faces, endings or oxygen contents can give very different values."], "caution": "Some of these results are doubtful; see the notes after them.", "substrate": {"formula": "ScRh3", "space_group": "Pm-3m", "lattice_lengths_A": [3.891, 3.891, 3.891], "face": "(110)", "cells_in_the_ending": 1, "outer_planes_before_relaxing": "Rh₂, ScRh at 1.4 Å, Rh₂ at 2.8 Å", "on_the_relaxed_bare_face": "each element's outermost atom lies at a depth of 0.0 Å for Rh and 1.2 Å for Sc", "bare_work_function_eV": 4.43}, "film": {"formula": "Nb3B2", "space_group": "P4/mbm", "lattice_lengths_A": [6.195, 6.195, 3.289], "face": "(110)", "cells_in_the_ending": 1, "outer_planes_before_relaxing": "B, Nb₂B₂ at 0.9 Å, B at 1.8 Å, Nb at 2.5 Å", "on_the_relaxed_bare_face": "each element's outermost atom lies at a depth of 0.0 Å for B and 0.7 Å for Nb", "note": "The lattice lengths are the unstrained crystal's, and the bare levels the strained film's.", "bare_work_function_eV": 4.94}, "fit": "3 cells of Nb₃B₂(110) on 4 of ScRh₃(110), with [001] along [1-12], in 85.6 Å² and 170 atoms; the film is strained by +2.6% and −3.4% in the plane and +0.6% along its normal", "values": {"work_of_separation_J_per_m2": 5.28, "shortest_distance_across_A": 2.03, "contact_potential_eV": 0.5}, "standard_errors": {}, "definitions": {"work_of_separation_J_per_m2": "The energy to part the interface into two relaxed slabs, with the film still strained.", "shortest_distance_across_A": "The shortest distance between an atom of the substrate and one of the film.", "contact_potential_eV": "The film's work function less the substrate's, on the bare faces that join."}, "search": ["the learned potential PET-MAD, with D3's dispersion, relaxed 48 placings of 6 pairs of endings, and has a work of separation of 5.57 J/m² for this one", "ScRh₃ ends, before relaxing and in one cell of its face, in Rh₂, ScRh at 1.4 Å, Rh₂ at 2.8 Å", "Nb₃B₂ ends, before relaxing and in one cell of its face, in B, Nb₂B₂ at 0.9 Å, B at 1.8 Å, Nb at 2.5 Å"], "other_endings": ["in the same DFT with Nb₃B₂ ending in Nb, Nb at 0.6 Å, B at 1.3 Å, Nb₂B₂ at 2.2 Å (the cut goes through a plane of Nb₂, and leaves it partly filled, with Nb), which ranks 0.22 J/m² behind: contact potential −0.66 eV and work of separation 5.12 J/m², with a bare work function of 3.77 eV for Nb₃B₂ and B–Rh nearest across (its joined cell's furthest atom, of Rh, moved 2.00 Å; less sure, for a rearranged joined cell)", "in the same DFT with Nb₃B₂ ending in Nb, Nb₂ at 0.6 Å, Nb at 1.3 Å, B at 1.9 Å, which ranks 0.32 J/m² behind: contact potential +0.35 eV and work of separation 4.95 J/m², with a bare work function of 4.78 eV for Nb₃B₂ and Nb–Rh nearest across (its joined cell's furthest atom, of Rh, moved 1.28 Å; less sure, for a rearranged joined cell)"], "bonding": "shortest distance across 2.03 Å (B–Rh, the film's atom first); contacts within 1.17 times their covalent radii and 0.7 Å of both atoms' shortest: B–Rh 25.7 per nm² at 2.03–2.47 Å, Nb–Rh 14.0 per nm² at 2.42–3.14 Å, B–Sc 2.3 per nm² at 2.65–2.75 Å", "structure": {"cell_A": [[7.782, 5.503, 0.0], [-7.782, 5.503, 0.0], [0.0, 0.0, 40.32]], "symbols": "Sc Rh Rh Rh Sc Rh Rh Rh Sc Rh Rh Rh Sc Rh Rh Rh Sc Rh Rh Rh Sc Rh Rh Rh Sc Rh Rh Rh Sc Rh Rh Rh Sc Rh Rh Rh Sc Rh Rh Rh Sc Rh Rh Rh Sc Rh Rh Rh Sc Rh Rh Rh Sc Rh Rh Rh Sc Rh Rh Rh Sc Rh Rh Rh Sc Rh Rh Rh Sc Rh Rh Rh Sc Rh Rh Rh Sc Rh Rh Rh Nb Nb Nb Nb B Nb Nb B B B Nb Nb Nb Nb B Nb Nb B B B Nb Nb Nb Nb B Nb Nb B B B Nb Nb Nb Nb B Nb Nb B B B Nb Nb Nb Nb B Nb Nb B B B Nb Nb Nb Nb B Nb Nb B B B Nb Nb Nb Nb B Nb Nb B B B Nb Nb Nb Nb B Nb Nb B B B Nb Nb Nb Nb B Nb Nb B B B", "substrate_atoms": 80, "positions_from_the_learned_potential_A": [[-3.89, 8.26, 7.35], [3.9, 5.5, 7.38], [5.84, 4.14, 8.62], [-1.94, 6.86, 8.62], [-3.89, 5.5, 10.04], [-3.89, 8.25, 9.97], [-1.95, 6.88, 11.37], [-1.95, 9.62, 11.37], [-3.89, 8.25, 12.74], [-3.89, 5.5, 12.74], [-1.95, 9.63, 14.12], [-1.95, 6.88, 14.12], [-3.9, 5.49, 15.5], [-3.88, 8.24, 15.41], [-2.0, 6.92, 16.85], [5.8, 4.16, 16.97], [3.71, 2.68, 18.01], [-3.82, 5.57, 18.48], [5.11, 3.79, 19.63], [-1.37, 5.78, 19.18], [0.01, 2.75, 7.35], [0.0, 5.5, 7.38], [1.95, 4.14, 8.62], [-5.83, 6.86, 8.62], [0.0, 0.0, 10.04], [0.0, 2.75, 9.97], [1.95, 1.38, 11.37], [1.95, 4.12, 11.37], [-0.0, 2.75, 12.74], [0.0, 0.0, 12.74], [1.95, 4.13, 14.12], [1.95, 1.38, 14.12], [-0.02, 10.97, 15.58], [-0.03, 2.73, 15.43], [-5.9, 6.72, 16.9], [1.95, 4.03, 16.68], [-0.04, 2.76, 18.01], [7.13, 5.65, 18.94], [2.2, 4.39, 20.43], [1.91, 1.61, 19.59], [0.01, 8.26, 7.35], [-7.78, 5.5, 7.38], [-5.83, 4.14, 8.62], [1.95, 6.86, 8.62], [0.0, 5.5, 10.04], [0.0, 8.25, 9.97], [1.95, 6.88, 11.37], [1.95, 9.62, 11.37], [0.0, 8.25, 12.74], [0.0, 5.5, 12.74], [1.95, 9.63, 14.12], [1.95, 6.88, 14.12], [-0.01, 5.54, 15.54], [-0.03, 8.27, 15.57], [1.98, 6.94, 16.84], [2.0, 9.51, 16.84], [-0.21, 8.23, 18.46], [0.85, 5.33, 18.46], [-6.01, 4.5, 19.31], [2.21, 7.21, 19.59], [-3.89, 2.75, 7.35], [-3.89, 5.5, 7.38], [-1.94, 4.14, 8.62], [5.84, 6.86, 8.62], [3.89, 5.5, 10.04], [-3.89, 2.75, 9.97], [-1.95, 1.38, 11.37], [-1.95, 4.12, 11.37], [3.89, 8.25, 12.74], [3.89, 5.5, 12.74], [-1.95, 4.13, 14.12], [5.84, 6.88, 14.12], [3.91, 5.51, 15.45], [-3.85, 2.76, 15.53], [5.81, 6.86, 16.87], [-1.93, 4.23, 16.89], [-3.55, 2.92, 18.39], [3.78, 5.54, 18.18], [-0.5, 2.65, 20.54], [4.82, 6.37, 20.47], [-3.01, 6.27, 32.97], [-0.44, 5.4, 32.61], [4.8, 3.48, 32.61], [-0.42, 2.61, 31.8], [-1.71, 7.19, 31.22], [-2.08, 4.96, 30.31], [-3.94, 7.59, 30.31], [0.32, 4.31, 30.35], [1.44, 2.74, 30.35], [-1.71, 7.19, 29.39], [-0.42, 2.61, 28.76], [4.77, 3.53, 28.13], [-0.42, 5.36, 28.13], [-3.01, 6.27, 27.52], [0.88, 3.52, 26.86], [0.52, 1.29, 25.95], [-1.35, 3.93, 25.95], [-2.26, 7.96, 25.93], [-1.18, 6.42, 25.93], [0.89, 3.53, 25.04], [-3.02, 6.28, 24.33], [-0.43, 5.36, 23.71], [4.78, 3.52, 23.72], [-0.42, 2.61, 23.25], [-1.73, 7.19, 22.42], [-2.14, 4.96, 21.45], [-3.95, 7.61, 21.42], [0.33, 4.29, 21.61], [1.42, 2.73, 21.55], [-1.71, 7.29, 20.61], [-5.6, 4.44, 32.97], [-3.04, 3.56, 32.61], [2.21, 1.65, 32.61], [4.77, 6.27, 31.8], [-4.31, 5.36, 31.22], [3.11, 8.63, 30.31], [-6.53, 5.75, 30.31], [-2.27, 2.47, 30.35], [-1.16, 0.9, 30.35], [-4.31, 5.36, 29.39], [4.77, 6.28, 28.76], [2.18, 1.69, 28.13], [-3.01, 3.52, 28.13], [-5.6, 4.44, 27.52], [-1.71, 1.69, 26.86], [5.7, 4.96, 25.95], [3.84, 7.59, 25.95], [-4.85, 6.13, 25.94], [-3.77, 4.6, 25.94], [-1.72, 1.7, 25.05], [-5.6, 4.44, 24.37], [-3.01, 3.55, 23.75], [2.19, 1.7, 23.73], [4.77, 6.28, 23.22], [-4.34, 5.39, 22.39], [3.14, 8.65, 21.55], [-6.6, 5.73, 21.59], [-2.29, 2.52, 21.67], [-1.17, 0.92, 21.63], [-4.4, 5.34, 20.57], [-0.42, 8.11, 32.97], [2.15, 7.23, 32.61], [7.39, 5.31, 32.61], [2.18, 4.44, 31.8], [0.88, 9.03, 31.22], [0.51, 6.8, 30.31], [-1.34, 9.42, 30.31], [2.92, 6.14, 30.35], [4.03, 4.57, 30.35], [0.88, 9.02, 29.39], [2.18, 4.44, 28.76], [7.36, 5.36, 28.13], [2.18, 7.19, 28.13], [-0.42, 8.11, 27.52], [3.47, 5.36, 26.86], [3.11, 3.13, 25.94], [1.25, 5.76, 25.94], [0.34, 9.79, 25.94], [1.42, 8.25, 25.94], [3.47, 5.35, 25.03], [-0.42, 8.1, 24.35], [2.18, 7.18, 23.73], [7.36, 5.36, 23.78], [2.19, 4.43, 23.18], [0.93, 8.96, 22.52], [0.48, 6.74, 21.46], [-1.24, 9.43, 21.57], [2.94, 6.14, 21.55], [4.05, 4.6, 21.55], [0.92, 8.92, 20.78]], "relaxed_positions_A": [[-3.89, 8.26, 7.35], [3.9, 5.5, 7.38], [5.84, 4.14, 8.62], [-1.94, 6.86, 8.62], [-3.89, 5.5, 10.04], [-3.89, 8.25, 9.97], [-1.95, 6.88, 11.37], [-1.95, 9.62, 11.37], [-3.89, 8.25, 12.74], [-3.89, 5.5, 12.74], [-1.95, 9.63, 14.12], [-1.95, 6.88, 14.12], [-3.88, 5.49, 15.51], [-3.87, 8.23, 15.4], [-1.97, 6.9, 16.84], [5.79, 4.15, 16.98], [3.74, 2.64, 18.02], [-3.75, 5.55, 18.49], [5.11, 3.83, 19.62], [-1.32, 5.79, 19.2], [0.01, 2.75, 7.35], [0.0, 5.5, 7.38], [1.95, 4.14, 8.62], [-5.83, 6.86, 8.62], [0.0, 0.0, 10.04], [0.0, 2.75, 9.97], [1.95, 1.38, 11.37], [1.95, 4.12, 11.37], [0.0, 2.75, 12.74], [0.0, 0.0, 12.74], [1.95, 4.13, 14.12], [1.95, 1.38, 14.12], [-0.03, 10.97, 15.61], [-0.03, 2.7, 15.42], [-5.89, 6.68, 16.91], [1.96, 3.99, 16.66], [-0.03, 2.72, 18.0], [7.2, 5.65, 18.99], [2.16, 4.38, 20.44], [1.94, 1.56, 19.57], [0.01, 8.26, 7.35], [-7.78, 5.5, 7.38], [-5.83, 4.14, 8.62], [1.95, 6.86, 8.62], [0.0, 5.5, 10.04], [0.0, 8.25, 9.97], [1.95, 6.88, 11.37], [1.95, 9.62, 11.37], [0.0, 8.25, 12.74], [0.0, 5.5, 12.74], [1.95, 9.63, 14.12], [1.95, 6.88, 14.12], [-0.01, 5.53, 15.52], [-0.02, 8.28, 15.55], [1.97, 6.93, 16.82], [1.99, 9.49, 16.8], [-0.24, 8.24, 18.48], [0.86, 5.32, 18.43], [-5.96, 4.45, 19.27], [2.18, 7.22, 19.58], [-3.89, 2.75, 7.35], [-3.89, 5.5, 7.38], [-1.94, 4.14, 8.62], [5.84, 6.86, 8.62], [3.89, 5.5, 10.04], [-3.89, 2.75, 9.97], [-1.95, 1.38, 11.37], [-1.95, 4.12, 11.37], [3.89, 8.25, 12.74], [3.89, 5.5, 12.74], [-1.95, 4.13, 14.12], [5.84, 6.88, 14.12], [3.93, 5.51, 15.48], [-3.84, 2.76, 15.53], [5.8, 6.84, 16.9], [-1.89, 4.22, 16.91], [-3.55, 2.88, 18.38], [3.71, 5.52, 18.18], [-0.49, 2.66, 20.54], [4.82, 6.4, 20.46], [-3.03, 6.29, 33.0], [-0.46, 5.41, 32.64], [4.78, 3.49, 32.64], [-0.43, 2.62, 31.83], [-1.73, 7.21, 31.25], [-2.1, 4.98, 30.33], [-3.95, 7.6, 30.33], [0.31, 4.32, 30.38], [1.42, 2.75, 30.38], [-1.73, 7.21, 29.41], [-0.43, 2.62, 28.79], [4.75, 3.54, 28.16], [-0.43, 5.37, 28.16], [-3.03, 6.29, 27.54], [0.86, 3.54, 26.89], [0.5, 1.3, 25.98], [-1.37, 3.95, 25.97], [-2.28, 7.98, 25.95], [-1.18, 6.43, 25.95], [0.87, 3.54, 25.06], [-3.03, 6.3, 24.35], [-0.45, 5.38, 23.73], [4.76, 3.53, 23.75], [-0.44, 2.63, 23.27], [-1.74, 7.21, 22.44], [-2.16, 4.98, 21.45], [-3.98, 7.64, 21.45], [0.31, 4.3, 21.63], [1.39, 2.73, 21.57], [-1.74, 7.34, 20.6], [-5.62, 4.46, 33.0], [-3.05, 3.58, 32.64], [2.19, 1.66, 32.64], [4.76, 6.29, 31.83], [-4.32, 5.37, 31.25], [3.09, 8.65, 30.33], [-6.55, 5.77, 30.33], [-2.29, 2.49, 30.38], [-1.17, 0.92, 30.38], [-4.32, 5.37, 29.41], [4.76, 6.29, 28.79], [2.16, 1.71, 28.16], [-3.02, 3.54, 28.16], [-5.62, 4.46, 27.54], [-1.73, 1.7, 26.89], [5.69, 4.97, 25.97], [3.82, 7.61, 25.98], [-4.87, 6.15, 25.96], [-3.78, 4.61, 25.96], [-1.74, 1.71, 25.07], [-5.62, 4.46, 24.38], [-3.03, 3.56, 23.78], [2.16, 1.71, 23.76], [4.75, 6.3, 23.22], [-4.34, 5.4, 22.44], [3.12, 8.66, 21.56], [-6.61, 5.75, 21.59], [-2.3, 2.53, 21.67], [-1.19, 0.96, 21.64], [-4.41, 5.35, 20.58], [-0.43, 8.12, 33.0], [2.13, 7.25, 32.64], [7.38, 5.33, 32.64], [2.16, 4.46, 31.83], [0.86, 9.04, 31.25], [0.5, 6.81, 30.33], [-1.36, 9.44, 30.33], [2.9, 6.16, 30.38], [4.01, 4.59, 30.38], [0.86, 9.04, 29.41], [2.16, 4.46, 28.79], [7.35, 5.38, 28.16], [2.16, 7.2, 28.16], [-0.43, 8.12, 27.54], [3.46, 5.37, 26.89], [3.1, 3.14, 25.97], [1.23, 5.77, 25.97], [0.32, 9.8, 25.96], [1.42, 8.27, 25.96], [3.46, 5.37, 25.05], [-0.43, 8.11, 24.37], [2.16, 7.19, 23.76], [7.34, 5.38, 23.79], [2.17, 4.44, 23.2], [0.9, 8.98, 22.54], [0.46, 6.76, 21.47], [-1.27, 9.45, 21.59], [2.92, 6.14, 21.55], [4.02, 4.62, 21.56], [0.89, 8.95, 20.77]], "largest_force_eV_per_A": 0.033}, "notes_on_the_results": {"warnings": ["The joined cell has rearranged, moving an atom of Rh in ScRh₃ by 2.3 Å, and another search could end elsewhere."]}, "run_times": ["structure search with the learned potential PET-MAD and D3 (170 atoms): 440 s on 16 vCPUs (AMD EPYC).", "r²SCAN+rVV10 relaxation of a slab in our DFT code, 7 runs (80 to 170 atoms): 41 to 623 s each on 16 vCPUs (AMD EPYC, Intel Xeon).", "r²SCAN+rVV10 single point of a slab in our DFT code, 3 runs (170 atoms): 213 to 255 s each on 60 vCPUs (AMD EPYC, Intel Xeon).", "r²SCAN+rVV10 single point of a slab in our DFT code, 4 runs (80 to 90 atoms): 46 to 211 s each on 16 vCPUs (AMD EPYC, Intel Xeon)."]}